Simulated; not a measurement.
{"formula": "RbAgScCl5", "space_group": "C2/c", "property": "spin–orbit splittings at the band edges", "method": {"name": "r²SCAN with spin–orbit coupling", "program": "dft", "known_error": "In our tests on 11 semiconductors with no atom heavier than tellurium, r²SCAN's split-off energies were typically 5% under the measured ones (in Carrier and Wei, arXiv:cond-mat/0403409), while its gaps are usually too narrow, and its spin splittings have had only one test against measurement (Sakano et al., arXiv:1205.3005)."}, "notes": ["The bands, and so the gap, were made self-consistent with spin–orbit coupling, with no atom moved.", "The crystal has an inversion, which with time reversal keeps every level twofold, so no band's spins are split.", "The remaining notes are on the crystal's structure and ground state.", "r²SCAN+rVV10 puts Cu's and Ag's filled d levels too high, so such a compound's gap is typically 1 to 2 eV too narrow, and can close."], "values": {"r²SCAN_gap_without_the_coupling_eV": 2.94, "r²SCAN_gap_with_the_coupling_eV": 2.92, "valence_top_at": "Γ", "conduction_bottom_at": "Γ", "valence_spin_splitting_meV": 0, "valence_spin_splitting_coefficient_α_eV_Å": 0, "conduction_spin_splitting_meV": 0, "conduction_spin_splitting_coefficient_α_eV_Å": 0}, "structure": {"cell": {"a": 8.108, "b": 11.925, "c": 9.434, "beta": 105.73}, "sites": [["Rb", "4e", 0, 0.3477, 0.25], ["Ag", "4e", 0, 0.6675, 0.25], ["Sc", "4a", 0, 0, 0], ["Cl", "4e", 0, 0.071, 0.25], ["Cl", "8f", 0.1003, 0.1892, 0.5867], ["Cl", "8f", 0.1965, 0.4406, 0.9646]], "relaxed_in": "r²SCAN+rVV10", "starting_structure": "a calculated one from the Alexandria database"}, "ground_state": {"method": "r²SCAN+rVV10", "program": "dft", "energy_above_hull_meV_per_atom": 44, "magnetic_order": "none"}, "notes_on_the_results": {"notes": ["Without the coupling, neither edge is a threefold level that lies clear of the other bands, so no split-off energy is given."]}, "run_times": {"this_property": ["r²SCAN single point (16 atoms, 24 k-points): 17 s on 4 vCPUs (Intel Xeon).", "r²SCAN single point (16 atoms, 100 k-points): 10 s on 16 vCPUs (Intel Xeon).", "r²SCAN single point with band energies (16 atoms, 24 k-points, bands at 55 k-points): 9 s on 16 vCPUs (Intel Xeon).", "r²SCAN single point with band energies (16 atoms, 24 k-points, bands at 5 k-points): 25 s on 4 vCPUs (Intel Xeon).", "r²SCAN+SOC single point with band energies (16 atoms, 24 k-points, with a search for the band edges over many further k-points): 29 s on 16 vCPUs (Intel Xeon).", "Together these used 16 vCPU-minutes."]}}